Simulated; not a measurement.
{"formula": "ZrCoAl", "space_group": "P-62m", "property": "orbital make-up of the electronic states", "method": {"name": "r²SCAN, with Löwdin's projections of the states", "program": "our DFT code", "known_error": "In our tests on 61 crystals, our DFT code and VASP agreed within 0.05 eV on a centre and 1 point on a share nine times in ten, but another choice of orbitals often changes a share by 10 to 60% of itself, and typically moves a centre by 0.1 eV, or by 0.3 for an early metal's d and 0.7 for a metal's p."}, "notes": ["Our DFT code projects the states on free atoms' orbitals, made orthogonal by Löwdin's method, and our own script averages over energy, so counts and shares are approximate.", "A shell's centre is the mean energy of the middle 80% of its filled states, over all its element's atoms, and its marks are the means around their 10% and 90% points. Its count includes its share of the bonds, so a formally empty shell has one too.", "Energies are from the Fermi level, and states are counted down to −12 eV, or −17 for Zr 4d and Al 3p. A shell may have gaps between its marks, so its centre is a mean and needn't be a level. Weight in a distant band can pull a mark far out, and the centre too.", "Densities of states are of both spins, and are converged to about 5%, except beside narrow peaks and in dips. Those at the Fermi level are averaged over about 0.1 eV, so beside a steep edge they take in its tail.", "The rest of the states lies in shells that aren't named, such as most elements' outer s, or in no orbital, as between the atoms. Most metals' empty p shells aren't projected on, so their neighbours' counts and shares take in part of that weight.", "The remaining notes are on the crystal's structure and ground state.", "r²SCAN puts the magnetic metals Cr, Fe and Co too low in energy beside many of their compounds, so one that has been made can seem unstable, most of all where that element is among its competing phases.", "r²SCAN can give a metal moments that are too large, or that the real one lacks, and can choose the wrong order."], "caution": "The crystal's structure or ground state is in some doubt; see the notes after the results.", "structure": {"cell": {"a": 7.038, "c": 3.304}, "sites": [["Zr", "3f", 0.407, 0, 0], ["Co", "1a", 0, 0, 0], ["Co", "2d", "1/3", "2/3", 0.5], ["Al", "3g", 0.7452, 0, 0.5]], "relaxed_in": "r²SCAN", "starting_structure": "a calculated one from the Open Quantum Materials Database"}, "values": {"filled_shells": {"Zr 4d": {"electrons_per_atom": 3.2, "centre_eV": -2.18, "lower_mark_eV": -4.7, "upper_mark_eV": -0.5}, "Co 3d": {"electrons_per_atom": 7.9, "centre_eV": -1.96, "lower_mark_eV": -3.3, "upper_mark_eV": -0.9}, "Al 3p": {"electrons_per_atom": 2.4, "centre_eV": -2.82, "lower_mark_eV": -5.9, "upper_mark_eV": -0.5}}, "states_at_the_fermi_level_per_eV_per_atom": 0.58, "mean_states_per_eV_per_atom_in_ranges_from_the_fermi_level": {"−1.5 to 0 eV": 1.05, "−0.3 to 0 eV": 0.63, "0 to 0.3 eV": 0.46, "0 to 1.5 eV": 0.56}, "shares_at_the_fermi_level_percent": {"Zr 4d": 35, "Co 3d": 32, "Al 3p": 23, "the rest": 9}, "states_at_the_fermi_level_per_eV_per_atom_of_its_element": {"Zr 4d": 0.62, "Co 3d": 0.57, "Al 3p": 0.4}}, "ground_state": {"method": "r²SCAN", "program": "our DFT code", "energy_above_hull_meV_per_atom": 9, "magnetic_order": "ferrimagnetic", "kind_of_order_is_decided_in_this_method": false}, "notes_on_the_results": {"notes": ["Within 1.5 eV of the Fermi level the density of states, per eV and atom and averaged over about 0.1 eV, is highest (2.16) at −1.40 eV. It stays above half of that from −2.73 to −1.07 eV, which reaches beyond those 1.5 eV. Within 1.5 eV of the Fermi level it is lowest (0.21) at +0.40 eV.", "The remaining notes are on the crystal's structure and ground state.", "The magnetic order is undecided, since most of the net moment is that of Co spins, alone or in chains or layers, on which the other spins' couplings largely cancel, and no order was obtained that differs only in that these alternate."]}, "run_times": {"this_property": ["Our DFT code, r²SCAN single point with density of states (9 atoms, 396 k-points, 2,420-point k-mesh for the density of states, spin-polarised): 60 s on 16 vCPUs (AMD EPYC)."]}}